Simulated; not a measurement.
{"formula": "Cs2KAl3F12", "space_group": "R-3m", "property": "electronic permittivity and Born charges", "method": {"name": "HSE06 perturbation theory, with the ions held, on the structure from r²SCAN", "program": "dft", "known_error": "In our tests of HSE06 on 19 crystals without moments, the electronic permittivity was typically 2% from the measured one, and at worst 35% too low."}, "notes": ["The indices and the reflectance, at normal incidence, hold well below the gap and above the vibrations, and the polarisability is by Clausius and Mossotti's relation. A single permittivity is a mean over directions, and the single index and the reflectance follow from the mean electronic permittivity. The principal indices are listed lowest first, and the birefringence is their spread.", "Tensors have x along a and y in the plane of a and b, and a Born tensor is that of the atom at its site's listed position, with a row for each direction of the field. An element's sites are numbered in the structure's order.", "The structure's stability wasn't tested in HSE06.", "The remaining notes are on the crystal's structure and ground state.", "The gap of a halide in r²SCAN is typically 25 to 35% too narrow, by our tests."], "values": {"electronic_permittivity": 2.0, "refractive_index": 1.42, "principal_refractive_indices": [1.415, 1.415, 1.416], "birefringence": 0.001, "reflectance_below_the_gap": 0.03, "electronic_polarisability_Å3_per_formula_unit": 16.2, "electronic_permittivity_tensor": [[2.0, 0, 0], [0, 2.0, 0], [0, 0, 2.0]], "born_charges_e": [{"site": "Cs", "mean": 1.32, "tensor": [[1.26, 0, 0], [0, 1.26, 0], [0, 0, 1.44]]}, {"site": "K", "mean": 1.19, "tensor": [[1.18, 0, 0], [0, 1.18, 0], [0, 0, 1.2]]}, {"site": "Al", "mean": 2.93, "tensor": [[2.96, 0, 0], [0, 3.02, -0.02], [0, -0.01, 2.8]]}, {"site": "F1", "mean": -1.06, "tensor": [[-1.03, -0.3, 0.02], [-0.3, -1.38, -0.01], [0.02, -0.01, -0.78]]}, {"site": "F2", "mean": -1.04, "tensor": [[-0.92, 0.03, -0.06], [0.03, -0.89, 0.04], [-0.05, 0.03, -1.3]]}]}, "structure": {"cell": {"a": 7.07, "c": 18.76}, "sites": [["Cs", "6c", 0, 0, 0.3829], ["K", "3a", 0, 0, 0], ["Al", "9d", 0.5, 0, 0.5], ["F", "18h", 0.1244, 0.8756, 0.1597], ["F", "18h", 0.1541, 0.8459, 0.7402]], "relaxed_in": "r²SCAN", "starting_structure": "a calculated one from the Materials Cloud three-dimensional crystals database, as copied in the data set Massive Atomic Diversity"}, "ground_state": {"method": "r²SCAN", "program": "dft", "energy_above_hull_meV_per_atom": 0, "magnetic_order": "none"}, "run_times": {"this_property": ["HSE06 single point (18 atoms, 2×2×2 k-mesh): 8 s on 16 vCPUs (AMD EPYC).", "HSE06 DFPT permittivity and Born charges with their ground state (18 atoms, 2×2×2 k-mesh, further k-points of its own for the field's response): 34 s on 16 vCPUs (AMD EPYC).", "Together these used 11 vCPU-minutes."]}}